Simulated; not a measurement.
{"reaction": "WCl4(NMe2)2 → WCl4(NMe2) + NMe2", "what": "Loss of NMe2 from tetrachlorobis(dimethylamido)tungsten as a radical, in the gas", "ligands": {"NMe2": "dimethylamido"}, "about": "Each species is calculated as one uncharged molecule in vacuum, in its lowest form found, whatever its form in a real solid, liquid or vapour. Molecules are chosen to fill series, and some have never been made.", "series": ["Loss of X from WCl4X2 as a radical, in the gas", "Loss of NMe2 from W(NMe2)ₙCl₆₋ₙ as a radical, in the gas"], "method": {"program": "The DFT code, in Gaussian basis sets, with all electrons and scalar relativity (X2C).", "structures": "Shapes, conformers and spins were searched with the learned potential OrbMol-v2. The lowest few of each spin were then relaxed in PBE0-D3(BJ), which also gave the harmonic vibrations. That used x2c-TZVPPall on C and H, and the energies' basis on other atoms.", "energies": "Single points on those structures, each with a search for lower electronic states, in x2c-TZVPPall (quadruple zeta from K on) with added diffuse functions, and with no counterpoise correction. Open shells are unrestricted, and so is a singlet where that lowers it. Each species has the spin that is lowest in ωB97M-V, which is the main method. ωB97M(2) is a double hybrid. Its second-order term can fail badly for a partly filled d shell, above all in the first row.", "CCSD(T)": "On restricted Hartree–Fock orbitals, in x2c-TZVPPall, plus MP2's change on going to x2c-QZVPPall with added diffuse functions. Hf to Hg instead have cc-pwCVTZ-PP and cc-pwCVQZ-PP, with core potentials. The valence is correlated, with any shells just under it, and the rest is frozen. It isn't extrapolated to a complete basis.", "thermal_terms": "An ideal gas at 1 bar, of rigid rotors with PBE0-D3(BJ)'s unscaled harmonic vibrations. The entropy of modes under about 100 cm⁻¹ is damped by Grimme's formula. Only one conformer counts, so entropies and free energies of floppy molecules are rough. All the methods share these terms, and the spin–orbit shift.", "charges_and_bond_orders": "Intrinsic charges and spin populations come from the DFT code's own form of intrinsic atomic orbitals, and bond orders are Wiberg–Mayer indices in similar orbitals.", "spin_orbit_coupling": "Its shift is that of self-consistent two-component PBE0, in a triple-zeta basis with spin–orbit core potentials on heavy atoms. A light degenerate radical has its first-order lowering instead, and a free F, Cl or Br atom has its hydride's shift plus that lowering (an atom's from the DFT code's built-in PBE atom)."}, "check_against_measurements": "This reaction counts as unchecked, as the check had too few cases like it. On 30 measured transition metals' bond enthalpies (nearly all to F, Cl or methyl, and none of them to Zr or Hf), ωB97M-V is off by a mean of 18 kJ/mol (4.8%), and passes the marks that were set beforehand.", "check_of_the_search": "Of 139 random reactions that were searched again, with 2.5 times the effort and other random starts, 0 of 263 species and 2 of 32 saddles came out over 4 kJ/mol lower. The largest fall in a barrier was 41 kJ/mol (13%). The reaction enthalpies moved by a mean of 0.1 kJ/mol (0.04%). That leaves out 1 whose repeat hadn't ended.", "doubts": ["Some of these results are doubtful; see the notes after them."], "products_less_reactants": {"enthalpy_at_298_K_kJ_per_mol": {"ωB97M-V": 181.3, "PBE0-D3(BJ)": 192.3, "r²SCAN-D4": 206.5, "ωB97M(2)": 227.5, "CCSD(T)": 233.2}, "agreement": "The 5 values agree on its sign. They span 52 kJ/mol, or 29% of ωB97M-V's.", "its_parts_kJ_per_mol": {"ωB97M-V electronic energy": 199.0, "spin–orbit shift": -5.6, "PBE0-D3(BJ) zero-point energy": -14.5, "heating to 298 K": 2.3}, "PBE0-D3(BJ)_entropy_at_298_K_J_per_mol_K": 201, "ωB97M-V_Gibbs_energy_at_1_bar_kJ_per_mol": {"298 K": 121, "500 K": 80, "700 K": 40}, "D3(BJ)_dispersion's_part_of_PBE0's_value_kJ_per_mol": 25.7}, "the_broken_bond_in_PBE0-D3(BJ)": {"ligand": "NMe2", "distances_Å": {"W–N": 1.97}, "bond_order": 1.12, "relaxed_force_constant_N_per_m": 375, "ligand's_intrinsic_charge_e": 0.01, "ligand's_Bader_charge_e": -0.2, "electronic_energy_to_part_the_unrelaxed_fragments_kJ_per_mol": 282, "their_relaxation_afterwards_kJ_per_mol": {"the rest": -67, "the ligand": -4}}, "repeat_with_ωB97M-V's_structures": {"reaction": {"enthalpy_at_298_K_kJ_per_mol": {"ωB97M-V": 183.1, "PBE0-D3(BJ)": 190.3, "r²SCAN-D4": 204.8, "ωB97M(2)": 227.9}, "change_from_the_first_kJ_per_mol": {"ωB97M-V electronic energy": 1.5, "zero-point energy": 0.2}}}, "ceilings_on_the_rate": {"method": "A rough ceiling, as no path was searched: the equilibrium constant, times the rate at which the two products would rejoin if every collision of hard spheres 5 Å across did so, and at most kT/h. A barrier to rejoining, a change of spin or the need to line up makes the real rate lower, perhaps by powers of ten. It's the forward rate alone, in the high-pressure limit, so a small molecule at a reactor's pressure can be far slower, and a surface far faster. The rates aren't checked against measurements, and an error of 10 kJ/mol changes one 8-fold at 300 °C. The methods share their entropies, whose error can be tenfold too, and isn't in the spread.", "200 °C": {"log10_of_the_rate_per_s": {"ωB97M-V": 0.3, "PBE0-D3(BJ)": -0.9, "r²SCAN-D4": -2.5, "ωB97M(2)": -4.8, "CCSD(T)": -5.4}, "spread_across_methods_in_powers_of_ten": 5.7, "in_ωB97M-V": {"set_by": "the products' parting", "ΔH_kJ_per_mol": 180, "log10_of_the_prefactor_of_exp(−ΔH/RT)_per_s": 20.2}}, "300 °C": {"log10_of_the_rate_per_s": {"ωB97M-V": 3.8, "PBE0-D3(BJ)": 2.8, "r²SCAN-D4": 1.5, "ωB97M(2)": -0.4, "CCSD(T)": -1.0}, "spread_across_methods_in_powers_of_ten": 4.7, "in_ωB97M-V": {"set_by": "the products' parting", "ΔH_kJ_per_mol": 179, "log10_of_the_prefactor_of_exp(−ΔH/RT)_per_s": 20.0}}, "400 °C": {"log10_of_the_rate_per_s": {"ωB97M-V": 6.2, "PBE0-D3(BJ)": 5.3, "r²SCAN-D4": 4.2, "ωB97M(2)": 2.6, "CCSD(T)": 2.1}, "spread_across_methods_in_powers_of_ten": 4.0, "in_ωB97M-V": {"set_by": "the products' parting", "ΔH_kJ_per_mol": 177, "log10_of_the_prefactor_of_exp(−ΔH/RT)_per_s": 19.9}}}, "species": [{"species": "WCl4(NMe2)2", "name": "tetrachlorobis(dimethylamido)tungsten", "formula": "C4H12Cl4N2W", "spin": "singlet", "starts_relaxed": {"by the learned potential": 32, "by DFT, until clearly higher": 2}, "in_PBE0-D3(BJ)": {"bonds_to_the_centre": [{"ligand": "Cl", "count": 4, "distances_Å": {"W–Cl": 2.333}, "bond_order": 0.79, "relaxed_force_constant_N_per_m": 173, "ligand's_intrinsic_charge_e": -0.35}, {"ligand": "NMe2", "count": 2, "distances_Å": {"W–N": 1.97}, "bond_order": 1.12, "relaxed_force_constant_N_per_m": 375, "ligand's_intrinsic_charge_e": 0.01}], "angles_degrees": {"Cl–W–Cl": [90, 179], "Cl–W–N": [89, 90, 91], "N–W–N": [179]}, "centre's_charge_e": {"intrinsic": 1.4, "Bader": 2.58}, "dipole_moment_D": 0.04, "highest_filled_level_eV": -7.29, "orbital_gap_eV": 3.52, "zero_point_energy_kJ_per_mol": 446.7, "entropy_at_298_K_J_per_mol_K": 556, "strongest_harmonic_infrared_bands_[cm⁻¹,km/mol]": [[333, 286], [971, 104], [1068, 49], [1491, 51], [3024, 88]], "atoms_Å": "W 0.000 0.000 0.000; Cl -1.403 -1.212 -1.417; Cl 1.233 0.727 -1.841; Cl 1.435 1.164 1.426; Cl -1.270 -0.684 1.837; C -2.606 1.560 -0.035; N -1.162 1.582 -0.166; C -0.690 2.932 -0.405; H -3.056 2.304 -0.696; H -2.878 1.799 1.000; H -3.004 0.576 -0.271; H -1.192 3.627 0.274; H -0.930 3.221 -1.435; H 0.384 3.006 -0.265; C 1.518 -2.460 -0.926; N 1.145 -1.594 0.176; C 1.702 -2.080 1.423; H 1.483 -1.925 -1.872; H 2.523 -2.857 -0.768; H 0.813 -3.298 -0.981; H 2.775 -1.859 1.448; H 1.230 -1.605 2.278; H 1.571 -3.164 1.492"}}, {"species": "WCl4(NMe2)", "name": "tetrachloro(dimethylamido)tungsten", "formula": "C2H6Cl4NW", "spin": "doublet", "⟨S²⟩_in_ωB97M-V": 0.759, "starts_relaxed": {"by the learned potential": 24, "by DFT, until clearly higher": 1}, "in_PBE0-D3(BJ)": {"bonds_to_the_centre": [{"ligand": "Cl", "count": 4, "distances_Å": {"W–Cl": 2.303}, "bond_order": 0.85, "relaxed_force_constant_N_per_m": 163, "ligand's_intrinsic_charge_e": -0.35}, {"ligand": "NMe2", "count": 1, "distances_Å": {"W–N": 1.865}, "bond_order": 1.34, "relaxed_force_constant_N_per_m": 510, "ligand's_intrinsic_charge_e": 0.09}], "angles_degrees": {"Cl–W–Cl": [88, 89, 159, 161], "Cl–W–N": [99, 100]}, "centre's_charge_e": {"intrinsic": 1.31, "Bader": 2.33}, "centre's_intrinsic_spin_population": 0.91, "dipole_moment_D": 4.39, "highest_filled_level_eV": -6.42, "orbital_gap_eV": 2.47, "zero_point_energy_kJ_per_mol": 229.5, "entropy_at_298_K_J_per_mol_K": 477, "strongest_harmonic_infrared_bands_[cm⁻¹,km/mol]": [[363, 260], [389, 58], [1000, 61], [1189, 16], [3037, 49]], "atoms_Å": "W 0.000 0.000 0.000; Cl 0.633 -0.926 -2.011; Cl 0.178 0.856 2.130; Cl 0.671 2.060 -0.790; Cl 0.074 -2.123 0.897; C -2.429 0.684 -1.485; N -1.839 0.153 -0.269; C -2.829 -0.249 0.715; H -3.042 1.557 -1.243; H -1.658 0.974 -2.192; H -3.066 -0.079 -1.943; H -3.447 0.613 0.981; H -3.470 -1.027 0.291; H -2.348 -0.632 1.610"}}, {"species": "NMe2", "name": "dimethylaminyl radical", "formula": "C2H6N", "smiles": "C[N]C", "spin": "doublet", "⟨S²⟩_in_ωB97M-V": 0.754}], "notes_on_the_results": {"doubts": ["ωB97M-V's reaction energy is 52 kJ/mol below CCSD(T)'s 251 (both electronic), so the main value is unsure."]}, "run_times": ["search over shapes, conformers and spins, with the learned potential OrbMol-v2, 3 runs (9 to 23 atoms): 11 to 180 s each on 4 vCPUs (AMD EPYC, Intel Xeon).", "PBE0-D3(BJ) relaxations and vibrations, in the DFT code (23 atoms): 1,212 s on 16 vCPUs (AMD EPYC).", "single points in four functionals, with PBE0's charges and bond orders, in the DFT code, 2 runs (23 atoms): 299 to 685 s each on 16 vCPUs (AMD EPYC, Intel Xeon).", "PBE0-D3(BJ) relaxations and vibrations, in the DFT code (14 atoms): 1,515 s on 8 vCPUs (AMD EPYC).", "single points in four functionals, with PBE0's charges and bond orders, in the DFT code, 2 runs (14 atoms): 436 to 645 s each on 8 vCPUs (AMD EPYC, Intel Xeon).", "PBE0-D3(BJ) relaxations and vibrations, in the DFT code (9 atoms): 16 s on 4 vCPUs (AMD EPYC).", "single points in four functionals, with PBE0's charges and bond orders, in the DFT code, 2 runs (9 atoms): 31 to 61 s each on 4 vCPUs (AMD EPYC, Intel Xeon).", "PBE0 single points without and with spin–orbit coupling, in the DFT code, 2 runs (14 to 23 atoms): 60 to 143 s each on 8 vCPUs (AMD EPYC).", "CCSD(T) in a triple-zeta basis, and MP2 in a quadruple-zeta one, in the DFT code (23 atoms): 83 s on one H100.", "CCSD(T) in a triple-zeta basis, and MP2 in a quadruple-zeta one, in the DFT code (14 atoms): 95 s on one H200.", "PBE0 single points without and with spin–orbit coupling, in the DFT code (9 atoms): 23 s on 4 vCPUs (AMD EPYC).", "CCSD(T) in a triple-zeta basis, and MP2 in a quadruple-zeta one, in the DFT code (9 atoms): 28 s on 8 vCPUs (AMD EPYC).", "PBE0-D3(BJ) single points of the two unrelaxed fragments, in the DFT code (14 atoms): 49 s on 8 vCPUs (AMD EPYC).", "ωB97M-V relaxation and vibrations, in the DFT code, 2 runs (14 to 23 atoms): 1,263 to 1,344 s each on 16 vCPUs (AMD EPYC, Intel Xeon).", "ωB97M-V relaxation and vibrations, in the DFT code (9 atoms): 251 s on 4 vCPUs (Intel Xeon)."]}